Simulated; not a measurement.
{"formula": "Ni2Cu3Al", "space_group": "Cmmm", "property": "relaxed structure and formation energy", "method": {"name": "r²SCAN", "program": "dft", "known_error": "On alloys and other crystals with few anions or none in our tests, it missed measured formation enthalpies by 0.05 eV per atom and volumes by 1.5% on average. Its competing phases and elements may have used any of our builds. Put on one zero, their energies agreed within 0.13 meV per atom in nine of ten, but about one magnetic run in fifty ended in another state."}, "notes": ["A learned potential took the relaxation's first steps, and DFT finished it. No distortion of lower symmetry was looked for, except any that an order of spins or orbitals brings, so the crystal may be unstable against one.", "The hull is built from a list of measured and predicted phases of these elements, in the same method. Most of those were relaxed by a learned potential and then loosely by DFT, which in a few left the potential's cell as it was.", "In our tests the cohesive energies of 22 transition metals missed by 0.4 eV per atom on average, and a compound carries its elements' errors in proportion.", "The states at the Fermi level are averaged over about 0.1 eV.", "A label such as Cu1 counts that element's sites, in the structure's order.", "The formation energy is relative to ferromagnetic fcc Ni, fcc Cu and fcc Al.", "Our list of phases has no other structure of this formula, so none was compared."], "values": {"formation_energy_eV_per_atom": -0.197, "energy_above_hull_meV_per_atom": 61, "cohesive_energy_eV_per_atom": 4.29, "band_gap_eV": 0.0, "states_at_fermi_level_per_eV_per_atom": 0.33, "unenhanced_sommerfeld_coefficient_mJ_per_K2_per_mol_of_atoms": 0.77, "density_g_per_cm3": 8.18, "volume_Å3_per_atom": 11.33, "magnetic_order": "none", "dimensions_of_bonding": 3, "is_polar": false, "nearest_neighbours_Å": {"Ni–Al": 2.47, "Ni–Cu": 2.47, "Cu–Cu": 2.5}, "neighbours": {"Ni": "2 Al at 2.47 Å, 8 Cu (2 at 2.47, 2 at 2.53 and 4 at 2.54 Å) and 2 Ni at 2.57 Å [cuboctahedron]", "Cu1": "4 Cu at 2.50 Å, 4 Ni at 2.53 Å and 4 Al at 2.54 Å [cuboctahedron]", "Cu2": "6 Ni (2 at 2.47 and 4 at 2.54 Å), 4 Cu at 2.50 Å and 2 Al at 2.56 Å [cuboctahedron]", "Al": "4 Ni at 2.47 Å and 8 Cu (4 at 2.54 and 4 at 2.56 Å) [cuboctahedron]"}, "shortest_distances_of_other_pairs_Å": {"Al–Al": 3.51}, "lowest_mixture_of_other_formulas": [{"formula": "Ni2CuAl", "space_group": "P4/mmm", "share_of_atoms": 0.667, "formation_energy_eV_per_atom": -0.387, "structure_is_by_analogy": true}, {"formula": "Cu", "share_of_atoms": 0.333}], "energy_above_that_mixture_meV_per_atom": 61}, "structure": {"cell": {"a": 3.676, "b": 10.554, "c": 3.505}, "sites": [["Ni", "4i", 0, 0.335, 0], ["Cu", "2a", 0, 0, 0], ["Cu", "4j", 0, 0.1694, 0.5], ["Al", "2c", 0.5, 0, 0.5]], "relaxed_in": "r²SCAN", "before_relaxation": {"source": "a calculated one from the Alexandria database", "space_group": "Cmmm", "cell": {"a": 3.716, "b": 10.656, "c": 3.561}, "sites": [["Ni", "4i", 0, 0.3354, 0], ["Cu", "2a", 0, 0, 0], ["Cu", "4j", 0, 0.1691, 0.5], ["Al", "2c", 0.5, 0, 0.5]]}}, "notes_on_the_results": {"notes": ["No lower state came from starting with parallel spins."]}, "run_times": {"relaxation_and_ground_state": ["The learned potential PET-OMat, first guess at the structure, which DFT may not use (6 atoms): 11 s on 4 vCPUs (AMD EPYC).", "r²SCAN single point, 5 runs (6 atoms): from 8 s (480 k-points, light settings) to 17 s (1,350 k-points) on 4 vCPUs (AMD EPYC), summing to 58 s.", "r²SCAN relaxation (6 atoms, 540 k-points, 9 steps): 20 s on 4 vCPUs (AMD EPYC).", "r²SCAN relaxation (6 atoms, 1,350 k-points, 5 steps): 11 s on 16 vCPUs (AMD EPYC).", "r²SCAN single point with band energies (6 atoms, 648 k-points, bands at 486 k-points): 9 s on 16 vCPUs (AMD EPYC).", "Together these used 11 vCPU-minutes."]}}